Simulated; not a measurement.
{"formula": "SrGe2F11", "space_group": "Ima2", "property": "magnetic ground state among collinear orders", "method": {"name": "r²SCAN", "program": "dft", "known_error": "On insulators without a U in our tests, it told rightly whether a magnet has a net moment or is an antiferromagnet in 124 of 135, missed measured ordered moments by 0.4 μB on average, and gave an order to 9 of 22 that really have none. Its competing phases and elements may have used any of our builds. Put on one zero, their energies agreed within 0.13 meV per atom in nine of ten, but about one magnetic run in fifty ended in another state."}, "notes": ["The moments are spins alone, and a site's is that within a sphere whose radius is about 0.4 of its atom's shortest bond.", "A label such as F1 counts that element's sites, in the structure's order.", "Where the moments lie on non-metals, the gap in r²SCAN can be far narrower than a hybrid functional's."], "caution": "Some of these results are doubtful; see the notes after them.", "values": {"magnetic_order": "antiferromagnetic", "kind_of_order_is_decided_in_this_method": true, "net_moment_μB_per_formula_unit": 0.0, "site_moments_μB": {"F1": [0.42, -0.42], "F2": [0.44, -0.44]}, "list_of_orders": [{"order": "the ground state's order (spins opposed in all of the F1–F2 pairs at 3.73 Å and all of the F2–F2 pairs at 5.70 Å)", "energy_meV_per_magnetic_atom": -0.9}, {"order": "spins opposed in all of the F1–F2 pairs at 3.73 Å and half of the F2–F2 pairs at 5.70 Å", "energy_meV_per_magnetic_atom": -0.9}, {"order": "spins opposed in all of the F1–F2 pairs at 3.73 Å and none of the F2–F2 pairs at 5.70 Å", "energy_meV_per_magnetic_atom": -0.9}, {"order": "parallel spins", "energy_meV_per_magnetic_atom": 0}]}, "structure": {"cell": {"a": 10.688, "b": 9.776, "c": 8.714}, "sites": [["Sr", "4a", 0, 0, 0], ["Ge", "4b", 0.25, 0.2533, 0.2462], ["Ge", "4b", 0.25, 0.7654, 0.2873], ["F", "4b", 0.25, 0.1078, 0.3843], ["F", "4b", 0.25, 0.1014, 0.6071], ["F", "4b", 0.25, 0.6617, 0.9667], ["F", "8c", 0.1325, 0.1561, 0.8459], ["F", "8c", 0.1328, 0.1617, 0.1462], ["F", "8c", 0.1355, 0.6372, 0.3165], ["F", "8c", 0.1362, 0.6408, 0.6836]], "relaxed_in": "r²SCAN", "starting_structure": "a calculated one from the Alexandria database"}, "ground_state": {"method": "r²SCAN", "program": "dft", "energy_above_hull_meV_per_atom": 67}, "notes_on_the_results": {"notes": ["By their coarse meshes of k-points, the list's energies can be several meV off.", "The lowest orders that were compared lie within 1 meV per magnetic atom of each other, so in this method the crystal would order only below about 10 K, if at all, unless other pairs of spins couple more strongly.", "The crystal's relaxation moved far from the starting structure.", "Spins are parallel out to 1.94 Å, and opposed in all of the F1–F2 pairs at 3.73 Å and in all of the F1–F1 pairs at 5.17 Å. The spins form alternating (110) layers, 2.1 to 5.1 Å apart.", "This is the lowest state found from 15 collinear starts. The list's distances and energies, per magnetic atom, are from rougher runs with fewer k-points, on the structure relaxed from parallel spins. With the full k-points, and relaxed only where that promised a gain, this state lies 0.7 meV per magnetic atom below parallel spins. Relaxing this order promised next to no gain, so its structure is the one to which the parallel start relaxed. The list leaves out further states, from −0.2 up. The atoms that count as magnetic here are 2/11 of the F."]}}